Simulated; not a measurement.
{"formula": "MnAu2Zn6", "space_group": "C2/m", "property": "Mössbauer parameters", "of": {"nucleus": "197Au"}, "method": {"name": "r²SCAN", "program": "dft", "known_error": "Those of linear gold(I) were 11 to 38% too small, and those of square-planar gold(III) up to 1.9 mm/s off, most of all where the measured one is near zero. These runs use the DFT code's usual PAW data, as the ground state did."}, "notes": ["The hyperfine field rests on the calculated magnetic order, leaves out its orbital and dipolar parts, which can be as large, and isn't given as a value. It has hardly been tested at this nucleus, and may be several times off.", "Spin–orbit coupling is left out, which can move the gradients at and beside Au. In our tests it moved some heavy elements' by next to nothing, and Bi's in Bi₂Se₃ by over half.", "The gradients are those of the magnetic state, whose order, uneven filling of the orbitals or slight distortion can give a site a gradient or an asymmetry that the structure's symmetry forbids.", "The line was fitted to shifts from −1.47 to +2.45 mm/s, so one outside that range may be further off.", "The remaining notes are on the crystal's structure and ground state.", "r²SCAN can give a metal moments that are too large, or that the real one lacks, and can choose the wrong order."], "values": {"sites": {"Au": {"isomer_shift_mm_per_s": null, "quadrupole_splitting_mm_per_s": -0.8, "Vzz_1e21_V_per_m2": -7.08, "asymmetry": 0.63, "Vzz_axis": "towards a neighbouring Zn", "contact_hyperfine_field_T": null}}}, "structure": {"cell": {"a": 11.748, "b": 3.862, "c": 6.344, "beta": 110.81}, "sites": [["Mn", "2a", 0, 0, 0], ["Au", "4i", 0.4399, 0, 0.6754], ["Zn", "4i", 0.1089, 0, 0.6666], ["Zn", "4i", 0.2248, 0, 0.3338], ["Zn", "4i", 0.3283, 0, 1.0022]], "relaxed_in": "r²SCAN", "starting_structure": "a calculated one from the Alexandria database"}, "ground_state": {"method": "r²SCAN", "program": "dft", "energy_above_hull_meV_per_atom": 52, "magnetic_order": "antiferromagnetic"}, "notes_on_the_results": {"notes": ["The parameters are for atoms at rest. Velocities are for the γ ray of 77.3 keV. The splitting has the sign of eQVzz, for the ground level's tabulated quadrupole moment Q of +547 mb (Stone, IAEA, INDC(NDS)-0833, 2021).", "At Au the isomer shift comes out as +3.00 mm/s.", "At Au the calculation gives a contact hyperfine field of size 92.8 T.", "By Löwdin's projections in the DFT code, Au's d orbitals hold 9.74 electrons, and dxy + dx²−y² − (dxz + dyz)/2 − dz² is +0.01, with z along the axis of Vzz. These counts move charge from anions to cations, so they compare only between sites with like neighbours, and to about 0.03 electron. A positive imbalance makes Vzz more positive, but uneven p orbitals, which aren't counted, often outweigh it.", "The isomer shift is against a source in Pt, from the density at the nucleus by a straight line that is fitted to the measured shifts of 12 sites. It misses those by nearly a fifth of their range, so the shift isn't given as a value."]}, "run_times": {"this_property": ["r²SCAN single point with electric field gradients (18 atoms, 735 k-points, spin-polarised): 4.0 min on 16 vCPUs (Intel Xeon).", "r²SCAN single point with electric field gradients on a coarser k-mesh as a check (18 atoms, 392 k-points, spin-polarised): 57 s on 16 vCPUs (Intel Xeon).", "r²SCAN single point (18 atoms, 432 k-points, spin-polarised): 76 s on 16 vCPUs (AMD EPYC).", "Together these used 99 vCPU-minutes."]}}